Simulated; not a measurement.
{"formula": "RuOBrCl", "space_group": "Imm2", "property": "Bader charges", "method": {"name": "r²SCAN+rVV10, with Bader's analysis of the density", "program": "our DFT code", "known_error": "In our tests on over 100 crystals, our DFT code's and VASP's mean charges of an element differed by 0.01 e in the median, and by about 0.3 e at most, in perchlorates, where our DFT code's match a calculation with all the electrons."}, "notes": ["A Bader charge is not an oxidation state: in a salt it's usually smaller, and in an alloy it also counts how the atoms share the space.", "Our own script averages the atoms' charges, and gives any maximum of the density on a bond between two like atoms of a non-metal or metalloid to those atoms.", "The remaining notes are on the crystal's structure and ground state.", "Without a U, the gap in r²SCAN+rVV10 of a compound with moments on an open d shell can be several times too narrow.", "r²SCAN+rVV10 can choose the wrong magnetic order, or give one to a crystal that really has none."], "caution": "The crystal's structure or ground state is in some doubt; see the notes after the results.", "structure": {"cell": {"a": 3.623, "b": 3.67, "c": 11.656}, "sites": [["Ru", "2a", 0, 0, 0], ["O", "2b", 0, 0.5, 0.001], ["Br", "2b", 0, 0.5, 0.3514], ["Cl", "2b", 0, 0.5, 0.6375]], "relaxed_in": "r²SCAN+rVV10", "starting_structure": "a calculated one from the Open Quantum Materials Database"}, "values": {"mean_charges_e": {"Ru": 1.51, "O": -0.85, "Br": -0.24, "Cl": -0.42}, "mean_basin_volumes_Å3": {"Ru": 12.5, "O": 12.5, "Br": 27.9, "Cl": 24.6}}, "ground_state": {"method": "r²SCAN+rVV10", "program": "our DFT code", "energy_above_hull_meV_per_atom": 3, "magnetic_order": "antiferromagnetic"}, "notes_on_the_results": {"notes": ["The remaining notes are on the crystal's structure and ground state.", "The ground state leaves out spin–orbit coupling, which is strong on Ru, and can change or remove the moments, and with them the order and any gap."]}, "run_times": {"this_property": ["Our DFT code, r²SCAN+rVV10 single point with Bader charges (8 atoms, 288 k-points, spin-polarised): 31 s on 16 vCPUs (Intel Xeon)."]}}